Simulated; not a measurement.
{"formula": "NaLaCoWO6", "space_group": "P2_1", "property": "lattice thermal conductivity", "of": {"temperature_K": 300}, "method": {"name": "the phonons' Boltzmann equation with three-phonon, four-phonon and isotope scattering but none by spins, and wave-like tunnelling between branches, on forces from r²SCAN+U", "program": "The DFT code, phono3py 4.13 and FourPhonon 1.3, with our own scripts for the force constants", "known_error": "In our test of r²SCAN near 300 K on 44 crystals that are bonded in three dimensions, it lay typically 13% above single crystals' measured values and 50% above polycrystals', and one in ten was off by a factor of 2. None of those was a metal or a magnet, or held hydrogen."}, "notes": ["The crystal is taken as perfectly ordered, and any mixing of its elements on one kind of site, as in a solid solution, would usually lower the conductivity, and greatly if their masses differ widely.", "The conductivity is a mean over directions, for the perfect lattice as it is at 0 K, whether or not that survives to this temperature.", "The force constants were fitted to the forces in 70 randomly displaced supercells, with Born charges found by perturbation theory with PBEsol+U, on the crystal as relaxed in that, with a U of 3.32 eV on Co and 6.2 eV on W.", "The forces are those of the antiferromagnetic state that was calculated, at 0 K. Heat that the spins carry is left out, and so is their scattering of phonons. That scattering would lower the lattice's part, above all where the spins are disordered. In our test at 300 K, MnF₂, MnO and MnTe, and NiO and Fe₂O₃ with a U, came out at 0.7 to 1.4 times their measured conductivities, but Cr₂O₃ at 3.4 times.", "The strongest bonds set the cubic forces' share, which says little of a loosely held atom.", "The carriers' medians are weighted by the heat that each mode carries, and that of the free path needn't be the product of the other two. These medians follow whichever modes still carry the heat, so more scattering can raise them.", "Branches are counted from the lowest at each wavevector.", "The phonons' mesh has 405 wavevectors, and a listed mode's share of the heat is that of all its equivalent wavevectors together. The modes nearest Γ also stand for the longer waves that the mesh misses, so their shares, and those of the lowest frequencies, depend on the mesh.", "Tunnelling between branches is in the conductivity, and is left out of the shares of the heat and of the medians.", "An element's sites are numbered in the order in which the structure lists them.", "The heat capacity and the diffusivity too are the vibrations' alone.", "Wavevectors q are in the reciprocal axes of the conventional cell.", "The values leave out spin–orbit coupling.", "The remaining notes are on the crystal's structure and ground state.", "In our tests on oxides, the gap in r²SCAN with a U missed measured ones by 0.5 eV on average, and was about as often too wide as too narrow.", "r²SCAN+U can choose the wrong magnetic order, or give one to a crystal that really has none.", "With a U, an order of the d orbitals can distort a crystal far more than it really does."], "values": {"conductivity_W_per_m_K": 2.9, "conductivity_by_axis_W_per_m_K": {"a": 3.2, "b": 3.2, "c": 2.4}, "isotopically_pure_conductivity_W_per_m_K": 2.9, "conductivity_in_100_nm_grains_W_per_m_K": 2.2, "conductivity_by_axis_within_one_100_nm_grain_W_per_m_K": {"a": 2.3, "b": 2.4, "c": 1.8}, "frequency_below_which_heat_is_carried_in_100_nm_grains_cm-1": {"50%": 58, "90%": 261}, "percent_of_heat_by_the_lowest_three_branches_in_100_nm_grains": 75, "lattice_thermal_diffusivity_mm2_per_s": 1.1, "isochoric_heat_capacity_MJ_per_m3_K": 2.73, "heat_carriers": {"median_free_path_nm": 32, "median_speed_km_per_s": 2.7, "median_lifetime_ps": 10, "percent_of_heat_capacity_that_carries_half_the_heat": 0.45}, "frequency_below_which_heat_is_carried_cm-1": {"50%": 51, "90%": 167}, "percent_of_heat_by_frequency_cm-1": {"0 to 50": 49, "50 to 100": 36, "100 to 150": 4, "150 to 200": 3, "200 to 250": 1, "250 to 300": 1, "300 to 350": 1, "350 to 400": 1, "over 400": 4}, "percent_of_heat_by_branch": {"1": 26, "2": 29, "3": 27, "4": 1, "5": 1, "6": 1, "7 to 60": 15}, "modes_that_carry_the_most_heat": [{"branch": 3, "at": "q = (1/9, 0, 0)", "equivalent_wavevectors": 2, "frequency_cm-1": 38, "speed_km_per_s": 5.5, "lifetime_ps": 24, "percent_of_heat": 4.1}, {"branch": 3, "at": "q = (0, 1/9, 0)", "equivalent_wavevectors": 2, "frequency_cm-1": 37, "speed_km_per_s": 5.3, "lifetime_ps": 24, "percent_of_heat": 3.7}, {"branch": 1, "at": "q = (1/9, 1/9, 0)", "equivalent_wavevectors": 4, "frequency_cm-1": 28, "speed_km_per_s": 2.8, "lifetime_ps": 37, "percent_of_heat": 2.9}, {"branch": 3, "at": "q = (1/9, 1/9, 0)", "equivalent_wavevectors": 4, "frequency_cm-1": 53, "speed_km_per_s": 5.3, "lifetime_ps": 10.0, "percent_of_heat": 2.8}, {"branch": 3, "at": "q = (0, 0, 1/5)", "equivalent_wavevectors": 2, "frequency_cm-1": 45, "speed_km_per_s": 5.2, "lifetime_ps": 13, "percent_of_heat": 2.5}, {"branch": 2, "at": "q = (0, 1/9, 0)", "equivalent_wavevectors": 2, "frequency_cm-1": 21, "speed_km_per_s": 3.1, "lifetime_ps": 48, "percent_of_heat": 2.5}, {"branch": 1, "at": "q = (0, 0, 1/5)", "equivalent_wavevectors": 2, "frequency_cm-1": 25, "speed_km_per_s": 2.8, "lifetime_ps": 42, "percent_of_heat": 2.5}, {"branch": 2, "at": "q = (1/9, 1/9, 0)", "equivalent_wavevectors": 4, "frequency_cm-1": 29, "speed_km_per_s": 2.9, "lifetime_ps": 29, "percent_of_heat": 2.5}], "heat_capacity_weighted_anharmonic_linewidth_percent_of_frequency": 3.1, "cubic_forces_at_classical_thermal_displacements_percent_of_harmonic": 16, "four_phonon_percent_of_heat_carrying_phonons_scattering": 6, "tunnelling_percent_of_conductivity": 15}, "structure": {"cell": {"a": 5.524, "b": 5.552, "c": 7.9, "beta": 90.35}, "sites": [["Na", "2a", 0.2409, 0, 0.4995], ["La", "2a", 0.2542, 0.9418, 0.9987], ["Co", "2a", 0.2514, 0.4725, 0.2544], ["W", "2a", 0.248, 0.4732, 0.7297], ["O", "2a", 0.0215, 0.7696, 0.2785], ["O", "2a", 0.0544, 0.751, 0.7161], ["O", "2a", 0.1752, 0.4874, 0.992], ["O", "2a", 0.3303, 0.4512, 0.5088], ["O", "2a", 0.4612, 0.2099, 0.7995], ["O", "2a", 0.4833, 0.1851, 0.202]], "relaxed_in": "r²SCAN+U (U = 2.3 eV on Co and 3 eV on W)", "starting_structure": "a calculated one from the Open Quantum Materials Database"}, "ground_state": {"method": "r²SCAN+U", "program": "dft", "energy_above_hull_meV_per_atom": 0, "magnetic_order": "antiferromagnetic"}, "notes_on_the_results": {"notes": ["The conductivity would be 6% higher without four-phonon scattering, and unchanged in the relaxation-time approximation.", "Our own correction for the longest sound waves, which phono3py's mesh samples poorly, gives 15% of the conductivity.", "The grains' walls are taken to scatter every phonon. The conductivity in grains includes 0.44 W/(m K) of tunnelling, which was calculated again with the walls' scattering added to the modes' widths. The values by axis within one grain include tunnelling.", "Tunnelling isn't calculated again for the mean values without four-phonon scattering and with one isotope of each element, but is held at 0.44 W/(m K).", "By the fitted force constants, the lowest optical mode at Γ is 82 cm⁻¹, with 34% of its kinetic energy on W, 31% on La and 24% on O (13% on O1); and the lowest mode of the waves that double the cell, at q = (0, 0, 1/2), is 47 cm⁻¹, moving the atoms mostly along b, with 42% of its kinetic energy on La, 33% on W and 15% on O. A mode can be low because its atoms are heavy, so these shares needn't show which atom is held most loosely.", "A separate calculation of its harmonic spectrum, by frozen waves, found no imaginary mode at its own wavevectors.", "The remaining notes are on the crystal's structure and ground state.", "The crystal's relaxation began in space group P2_1/m with 20 atoms in the primitive cell, and didn't keep that symmetry."]}, "run_times": {"this_property": ["Drawing of randomly displaced supercells: 5 s on 4 vCPUs (AMD EPYC).", "r²SCAN+U single point, 74 runs (spin-polarised): from 49 s (120 atoms, 4 k-points) to 20 min (200 atoms, 4 k-points) on 16 vCPUs (AMD EPYC), summing to 6.0 h.", "PBEsol+U single point, 2 runs (40 atoms, 16 k-points, spin-polarised): 28 to 76 s each on 4 vCPUs (AMD EPYC).", "PBEsol+U single point (40 atoms, 80 k-points, spin-polarised): 39 s on 16 vCPUs (AMD EPYC).", "PBEsol+U search for the lowest filling of the orbitals (40 atoms, 9 k-points, spin-polarised, light settings): 8.0 min on 4 vCPUs (AMD EPYC).", "PBEsol+U relaxation (40 atoms, 16 k-points, spin-polarised, 7 steps): 41 s on 16 vCPUs (AMD EPYC).", "PBEsol+U single point with band energies, 2 runs (40 atoms, 80 k-points, spin-polarised): 70 s (bands at 21 k-points) and 1.7 min (bands at 72 k-points) on 16 vCPUs (AMD EPYC).", "PBEsol+U DFPT permittivity and Born charges with their ground state (40 atoms, 32 k-points, 128-point k-mesh for the field's response in a reduced basis, spin-polarised): 11 min on 32 vCPUs (AMD EPYC).", "phono3py and FourPhonon, phonon Boltzmann transport with three-phonon scattering and randomly sampled four-phonon processes, after a fit of force constants to given forces (20 atoms, 405 three-phonon q-points): 16 min on 16 vCPUs (AMD EPYC).", "Together these used 109 vCPU-hours."]}}